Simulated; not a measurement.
{"formula": "LaTaON2", "space_group": "P2_1/c", "property": "Bader charges", "method": {"name": "r²SCAN, with Bader's analysis of the density", "program": "our DFT code", "known_error": "In our tests on over 100 crystals, our DFT code's and VASP's mean charges of an element differed by 0.01 e in the median, and by about 0.3 e at most, in perchlorates, where our DFT code's match a calculation with all the electrons."}, "notes": ["A Bader charge is not an oxidation state: in a salt it's usually smaller, and in an alloy it also counts how the atoms share the space.", "Our own script averages the atoms' charges, and gives any maximum of the density on a bond between two like atoms of a non-metal or metalloid to those atoms.", "The values leave out spin–orbit coupling.", "The remaining notes are on the crystal's structure and ground state.", "The gap in r²SCAN is typically 20 to 30% too narrow, by our tests."], "values": {"mean_charges_e": {"La": 2.03, "Ta": 2.71, "O": -1.37, "N": -1.69}, "mean_basin_volumes_Å3": {"La": 18.0, "Ta": 9.4, "O": 11.7, "N": 13.4}}, "structure": {"cell": {"a": 5.694, "b": 5.665, "c": 8.179, "beta": 90.03}, "sites": [["La", "4e", 0.2417, 0.2493, 0], ["Ta", "4e", 0.2631, 0.7459, 0.7497], ["O", "4e", 0.0638, 0.0708, 0.7488], ["N", "4e", 0.2211, 0.747, 0.5001], ["N", "4e", 0.4482, 0.0469, 0.2513]], "relaxed_in": "r²SCAN", "starting_structure": "a calculated one from the Open Quantum Materials Database"}, "ground_state": {"method": "r²SCAN", "program": "our DFT code", "energy_above_hull_meV_per_atom": 0, "magnetic_order": "none"}, "notes_on_the_results": {"notes": ["The remaining notes are on the crystal's structure and ground state.", "The crystal's structure is within 0.1 Å of space group Pbcm."]}, "run_times": {"this_property": ["Our DFT code, r²SCAN single point with Bader charges (20 atoms, 150 k-points): 14 s on 16 vCPUs (AMD EPYC)."]}}